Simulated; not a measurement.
{"formula": "SrCuAu4Sn2", "space_group": "R-3m", "property": "Mössbauer parameters", "of": {"nucleus": "119Sn"}, "method": {"name": "r²SCAN", "program": "dft", "known_error": "In our tests its isomer shifts missed 27 measured ones by 0.12 mm/s on average, and its splittings were typically a quarter off, and too large for tin(II)."}, "notes": ["The parameters are for atoms at rest. Velocities are for the γ ray of 23.87 keV. The splitting has the sign of eQVzz, for the excited level's tabulated quadrupole moment Q of −132 mb (Stone, IAEA, INDC(NDS)-0833, 2021).", "The isomer shift is against CaSnO₃ or SnO₂, from the density at the nucleus by a straight line that is fitted to the measured shifts of 27 sites. How well it ranks similar crystals hasn't been tested.", "Spin–orbit coupling is left out, which can move the gradients at and beside Au and Sn. In our tests it moved some heavy elements' by next to nothing, and Bi's in Bi₂Se₃ by over half."], "structure": {"cell": {"a": 4.619, "c": 28.272}, "sites": [["Sr", "3a", 0, 0, 0], ["Cu", "3b", 0, 0, 0.5], ["Au", "6c", 0, 0, 0.1454], ["Au", "6c", 0, 0, 0.4044], ["Sn", "6c", 0, 0, 0.2448]], "relaxed_in": "r²SCAN", "starting_structure": "a calculated one from the Alexandria database"}, "values": {"sites": {"Sn": {"isomer_shift_mm_per_s": 2.03, "quadrupole_splitting_mm_per_s": -0.28, "Vzz_1e21_V_per_m2": 3.36, "asymmetry": 0, "Vzz_axis": "along c (towards a neighbouring Au)"}}}, "ground_state": {"method": "r²SCAN", "program": "dft", "energy_above_hull_meV_per_atom": 77, "magnetic_order": "none"}, "notes_on_the_results": {"notes": ["By Löwdin's projections, Sn's valence shell holds 1.55 s and 3.04 p electrons, of which the p orbital along the axis of Vzz holds 1.02 electrons, and the two across it 1.01 each on average. These counts move charge from anions to cations, so they compare only between sites with like neighbours, and to about 0.03 electron. In our tests an imbalance of under 0.2 electron followed the gradient poorly. In a few test crystals an s electron was worth about +3.6 mm/s of shift, and a p electron −0.4."]}, "run_times": {"this_property": ["r²SCAN single point with electric field gradients, 2 runs (8 atoms): 11 s (1,323 k-points) and 16 s (2,700 k-points) on 16 vCPUs (AMD EPYC).", "r²SCAN single point (8 atoms, 578 k-points): 29 s on 4 vCPUs (AMD EPYC).", "Together these used 9.1 vCPU-minutes."]}}